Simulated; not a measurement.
{"formula": "Pd2CuAu2", "space_group": "C2/m", "property": "plasma frequency and Fermi velocity", "method": {"name": "r²SCAN", "program": "The DFT code and BoltzTraP2 26.3.1", "known_error": "In our tests on 28 metals, its plasma frequencies missed the measured ones by 13% in the median and were mostly too high, most of all in the magnets Fe and FeSn, at 1.7 and 2.6 times the measured."}, "notes": ["BoltzTraP2 interpolated the bands from 713 irreducible k-points. The sums over the Fermi surface are at 300 K, without spin–orbit coupling. The plasma frequency is Drude's, unscreened. All electrons are taken to have one mean free path λ, which isn't calculated. Correlations that make electrons heavier are left out."], "structure": {"cell": {"a": 9.364, "b": 2.856, "c": 6.859, "beta": 123.34}, "sites": [["Pd", "4i", 0.406, 0, 0.6145], ["Cu", "2a", 0, 0, 0], ["Au", "4i", 0.2092, 0, 0.7994]], "relaxed_in": "r²SCAN", "starting_structure": "a calculated one from the Alexandria database"}, "values": {"plasma_frequency_eV": 6.11, "rms_fermi_velocity_1e5_m_per_s": 8.27, "resistivity_times_mean_free_path_1e-16_ohm_m2": 11.2, "lowest_plasma_frequency_eV": 5.73, "highest_plasma_frequency_eV": 6.62, "resistivity_times_mean_free_path_along_best_axis_1e-16_ohm_m2": 9.11, "resistivity_times_mean_free_path_along_worst_axis_1e-16_ohm_m2": 13.2}, "ground_state": {"method": "r²SCAN", "program": "dft", "energy_above_hull_meV_per_atom": 42, "magnetic_order": "none"}, "notes_on_the_results": {"notes": ["The plasma frequency is 6.62 eV along b, 5.95 at 11° from c and 5.73 at 11° from the normal to the bc plane, with a root mean square of 6.11. On their own k-mesh, these sums have 0.32 states per eV and atom at the Fermi level.", "The resistivity times λ is 9.11 × 10⁻¹⁶ Ω m² along b, 12.3 at 3° from [10−1] and 13.2 at 18° from [101], with a harmonic mean of 11.2."]}, "run_times": {"this_property": ["r²SCAN single point with band energies, 2 runs (5 atoms, 540 k-points): 25 s (bands at 263 k-points) and 34 s (bands at 320 k-points) on 4 vCPUs (Intel Xeon).", "r²SCAN single point with band energies (5 atoms, 540 k-points, bands at 713 k-points): 12 s on 16 vCPUs (Intel Xeon).", "BoltzTraP2, band interpolation and Boltzmann transport, 2 runs (5 atoms, 6 bands): 10 s (263 irreducible k-points) and 11 s (713 irreducible k-points) on 4 vCPUs (AMD EPYC).", "Together these used 8.5 vCPU-minutes."]}}